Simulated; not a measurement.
{"formula": "ScPd4Au4", "space_group": "I4/mmm", "property": "plasma frequency and Fermi velocity", "method": {"name": "r²SCAN", "program": "The DFT code and BoltzTraP2 26.3.1", "known_error": "In our tests on 28 metals, its plasma frequencies missed the measured ones by 13% in the median and were mostly too high, most of all in the magnets Fe and FeSn, at 1.7 and 2.6 times the measured."}, "notes": ["BoltzTraP2 interpolated the bands from 150 irreducible k-points. The sums over the Fermi surface are at 300 K, without spin–orbit coupling. The plasma frequency is Drude's, unscreened. All electrons are taken to have one mean free path λ, which isn't calculated. Correlations that make electrons heavier are left out."], "structure": {"cell": {"a": 8.447, "c": 4.132}, "sites": [["Sc", "2a", 0, 0, 0], ["Pd", "8i", 0.331, 0, 0], ["Au", "8h", 0.3328, 0.3328, 0]], "relaxed_in": "r²SCAN", "starting_structure": "a calculated one, made by putting other elements into a structure from the Materials Project or the Crystallography Open Database and relaxing it with the learned potential PET-OMat"}, "values": {"plasma_frequency_eV": 5.22, "rms_fermi_velocity_1e5_m_per_s": 7.02, "resistivity_times_mean_free_path_1e-16_ohm_m2": 14.2, "lowest_plasma_frequency_eV": 4.67, "highest_plasma_frequency_eV": 5.48, "resistivity_times_mean_free_path_along_best_axis_1e-16_ohm_m2": 13.5, "resistivity_times_mean_free_path_along_worst_axis_1e-16_ohm_m2": 15.9}, "ground_state": {"method": "r²SCAN", "program": "dft", "energy_above_hull_meV_per_atom": 7, "magnetic_order": "none"}, "notes_on_the_results": {"notes": ["The plasma frequency is 5.48 eV in the ab plane and 4.67 along c, with a root mean square of 5.22. On their own k-mesh, these sums have 0.35 states per eV and atom at the Fermi level.", "The resistivity times λ is 13.5 × 10⁻¹⁶ Ω m² in the ab plane and 15.9 along c, with a harmonic mean of 14.2."]}, "run_times": {"this_property": ["r²SCAN single point with band energies (9 atoms, 320 k-points, bands at 78 k-points): 19 s on 4 vCPUs (AMD EPYC).", "r²SCAN single point with band energies, 2 runs (9 atoms, 320 k-points): 12 s (bands at 150 k-points) and 14 s (bands at 320 k-points) on 16 vCPUs (AMD EPYC).", "BoltzTraP2, band interpolation and Boltzmann transport, 2 runs (9 atoms, 5 bands): 12 s (150 irreducible k-points) and 14 s (78 irreducible k-points) on 4 vCPUs (AMD EPYC).", "Together these used 9.9 vCPU-minutes."]}}